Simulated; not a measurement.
{"formula": "TlIn2F7", "space_group": "Cmmm", "property": "spin–orbit splittings at the band edges", "method": {"name": "r²SCAN with spin–orbit coupling", "program": "dft", "known_error": "In our tests on 11 semiconductors with no atom heavier than tellurium, r²SCAN's split-off energies were typically 5% under the measured ones (in Carrier and Wei, arXiv:cond-mat/0403409), while its gaps are usually too narrow, and its spin splittings have had only one test against measurement (Sakano et al., arXiv:1205.3005)."}, "notes": ["The bands, and so the gap, were made self-consistent with spin–orbit coupling, with no atom moved.", "The crystal has an inversion, which with time reversal keeps every level twofold, so no band's spins are split.", "Coordinates of k are in the reciprocal axes of the conventional cell.", "The remaining notes are on the crystal's structure and ground state.", "Without spin–orbit coupling, the gap in r²SCAN of a halide of Tl or Pb is typically about 10% too narrow."], "values": {"r²SCAN_gap_without_the_coupling_eV": 4.36, "r²SCAN_gap_with_the_coupling_eV": 4.35, "valence_top_at": "near k = (0.01, 1, 0.5)", "conduction_bottom_at": "near k = (0, 0.35, 0)", "valence_spin_splitting_meV": 0, "valence_spin_splitting_coefficient_α_eV_Å": 0, "conduction_spin_splitting_meV": 0, "conduction_spin_splitting_coefficient_α_eV_Å": 0}, "structure": {"cell": {"a": 6.678, "b": 10.991, "c": 4.168}, "sites": [["Tl", "2a", 0, 0, 0], ["In", "4j", 0, 0.308, 0.5], ["F", "2c", 0.5, 0, 0.5], ["F", "4i", 0, 0.2983, 0], ["F", "8q", 0.1889, 0.1453, 0.5]], "relaxed_in": "r²SCAN", "starting_structure": "a calculated one from the Alexandria database"}, "ground_state": {"method": "r²SCAN", "program": "dft", "energy_above_hull_meV_per_atom": 0, "magnetic_order": "none"}, "notes_on_the_results": {"notes": ["Without the coupling, neither edge is a threefold level that lies clear of the other bands, so no split-off energy is given."]}, "run_times": {"this_property": ["r²SCAN+SOC single point with band energies (10 atoms, 72 k-points, with a search for the band edges over many further k-points): 9 s on 16 vCPUs (AMD EPYC)."]}}